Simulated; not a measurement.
{"formula": "Gd2Ti4O11", "space_group": "C2/c", "property": "surface energy and band edges", "of": {"face": "(1 0 -1)", "termination": "O, with O at 0.44 Å and Gd at 0.96 Å beneath it as cut"}, "method": {"name": "r²SCAN on a slab, with HSE06 for the band edges that are marked so", "program": "dft", "known_error": "Magnets with a gap are untested, and on ten faces of other crystals ionisation energies were on average 0.8 eV too low in r²SCAN and 0.4 eV off in HSE06, and up to 1.7 and 1.1 too low."}, "notes": ["The slab was started in the crystal's magnetic order, and no other was tried at the face.", "The band edges are the crystal's own, and leave out the face's states in the gap.", "The moments are sizes, for each element's outermost atoms, however deep those lie. Each is within a sphere whose radius is about 0.4 of its atom's shortest bond, so a change in that bond at the face changes the value by that alone.", "The cut breaks 10.5 Gd–O (2.37 to 2.59 Å) and 5.2 Ti–O (1.89 Å) bonds per nm², for the two new faces together.", "The slab's atoms weren't shaken in DFT, so any distortion that orders the orbitals at the face may have been missed. In our tests with a U on six faces whose ions have a choice of orbitals, shaking lowered two surface energies, by 12 and 23%.", "The slab is bare and stoichiometric. A learned potential (PET-OMat, with Tb for Gd) chose its cut and starting positions, from which r²SCAN relaxed it, with its middle held. A reconstruction may have been missed.", "The remaining notes are on the crystal's structure and ground state.", "In a wide-gap oxide of Ti, V, Nb, Ta, Mo or W, the gap in r²SCAN is typically 0 to 15% below the measured edge of absorption, by our tests.", "r²SCAN can choose the wrong magnetic order, or give one to a crystal that really has none."], "caution": "The crystal's structure or ground state is in some doubt; see the notes after the results.", "values": {"surface_energy_J_per_m2": 0.89, "ionisation_energy_eV": 7.56, "electron_affinity_eV": 3.92, "ionisation_energy_hse06_eV": 8.29, "electron_affinity_hse06_eV": 3.41, "gap_at_face_eV": 3.53, "filled_surface_states_above_valence_top_eV": 0.11, "tensile_surface_stress_averaged_over_directions_N_per_m": -0.2, "outer_atoms_move_out_from_slab_middle_A": {"O": -0.1}, "moment_within_spheres_of_topmost_atoms_μB": {"Gd": 6.84}, "their_moment_within_spheres_in_the_crystal_μB": {"Gd": 6.86}}, "structure": {"cell": {"a": 13.386, "b": 5.061, "c": 12.589, "beta": 108.85}, "sites": [["Gd", "8f", 0.1976, 0.0071, 0.0939], ["Ti", "8f", 0.0306, 0.4474, 0.9027], ["Ti", "8f", 0.1123, 0.0592, 0.3096], ["O", "4e", 0, 0.3472, 0.25], ["O", "8f", 0.0462, 0.1395, 0.6671], ["O", "8f", 0.0688, 0.347, 0.0564], ["O", "8f", 0.1401, 0.2748, 0.4416], ["O", "8f", 0.1607, 0.2325, 0.9025], ["O", "8f", 0.2212, 0.1764, 0.2757]], "relaxed_in": "r²SCAN", "starting_structure": "a guess, made by putting other elements into another crystal's structure, and relaxing or resizing it with learned potentials", "slab": {"atoms": 102, "thickness_A": 15.8, "surface_cell": {"a": 5.06, "b": 15.12, "gamma": 90.0}}}, "ground_state": {"method": "r²SCAN", "program": "dft", "energy_above_hull_meV_per_atom": 0, "magnetic_order": "antiferromagnetic", "kind_of_order_is_decided_in_this_method": false}, "notes_on_the_results": {"notes": ["The remaining notes are on the crystal's structure and ground state.", "The magnetic order is undecided, since the lowest states are too close to rank with confidence."]}, "run_times": {"this_property": ["The learned potential PET-OMat, first guess at the structure, which DFT may not use (34 atoms): 9 s on 4 vCPUs (Intel Xeon).", "The learned potential PET-OMat, screening and relaxations of candidate slabs, 4 runs: from 1.7 min (at most 96 atoms, 1 face) to 13 min (at most 200 atoms, 9 faces) on 16 vCPUs (AMD EPYC), summing to 22 min.", "r²SCAN relaxation in a fixed cell, 6 runs (spin-polarised, cell with vacuum): from 74 s (34 atoms, 12 k-points, 6 steps) to 8.6 min (102 atoms, 8 k-points, 9 steps) on 16 vCPUs, summing to 19 min.", "r²SCAN single point, 12 runs (spin-polarised): from 18 s (34 atoms, 36 k-points) to 2.6 min (68 atoms, 8 k-points, cell with vacuum) on 16 vCPUs, summing to 13 min.", "r²SCAN single point with band energies, 5 runs (spin-polarised): from 25 s (34 atoms, 16 k-points, bands at 1 k-point) to 4.2 min (68 atoms, 12 k-points, bands at 29 k-points, cell with vacuum) on 16 vCPUs, summing to 11 min.", "HSE06 single point with band energies (34 atoms, 16 k-points, bands at 2 k-points, spin-polarised): 2.0 min on 16 vCPUs (AMD EPYC).", "HSE06 single point, 3 runs (spin-polarised, cell with vacuum): from 1.7 min to 7.1 min (both of those: 68 atoms, 3 k-points) on 16 vCPUs, summing to 11 min.", "Together these used 21 vCPU-hours.", "These runs were for 3 cuts of its faces together."]}}